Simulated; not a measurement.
{"formula": "CdCON2H4Cl2", "space_group": "P-1", "property": "point defect", "of": {"defect": "F on O's site"}, "method": {"name": "HSE06 supercell at one k-point, with the atoms held where r²SCAN+rVV10 left them after a search in PBEsol, and corrected for its size", "program": "VASP 6.6.1, with our DFT code for the band gap and the permittivities, and pydefect 0.10.1 for the correction"}, "notes": ["Charges from +1 to −1 were calculated, in a supercell of 88 atoms whose images lie 10.4 Å apart. There, at one mean-value k-point, away from Γ, VASP relaxed eleven defect structures with PBEsol, and then, with r²SCAN+rVV10, the best at each charge that the defect held. A relaxation stops, often at its first step in the second functional, once it is predicted to gain under 4 meV more in the first or 8 meV in the second, and that gain is counted. One that runs out of steps may have up to 50 meV left. The size correction (after Kumagai and Oba) uses a static permittivity of 4.6 to 6.9 by axis.", "Only the nearest neighbours are listed, so longer bonds may be left out.", "The remaining notes are on the crystal's structure and ground state.", "The gap in r²SCAN+rVV10 is typically 20 to 30% too narrow, by our tests."], "caution": "Some of these results are doubtful; see the notes after them.", "values": {"host_band_gap_eV": 5.25, "stable_charges": [1, -1], "transition_levels": [{"charges": "+1/-1", "above_valence_band_eV": 3.2, "below_conduction_band_eV": 2.06}]}, "structure": {"cell": {"a": 3.739, "b": 8.072, "c": 9.648, "alpha": 76.63, "beta": 85.81, "gamma": 83.45}, "sites": [["Cd", "2i", 0.2633, 0.3823, 0.1828], ["C", "2i", 0.3221, 0.9713, 0.3135], ["O", "2i", 0.2145, 0.1228, 0.3245], ["N", "2i", 0.2288, 0.8386, 0.4151], ["N", "2i", 0.4802, 0.0613, 0.8011], ["H", "2i", 0.0828, 0.8579, 0.5041], ["H", "2i", 0.3343, 0.7182, 0.4134], ["H", "2i", 0.3727, 0.182, 0.801], ["H", "2i", 0.3698, 0.964, 0.8697], ["Cl", "2i", 0.19, 0.695, 0.9894], ["Cl", "2i", 0.2933, 0.5015, 0.6816]], "relaxed_in": "r²SCAN+rVV10", "starting_structure": "a measured one from the Crystallography Open Database"}, "ground_state": {"method": "r²SCAN+rVV10", "program": "our DFT code", "energy_above_hull_meV_per_atom": 11, "magnetic_order": "none"}, "notes_on_the_results": {"notes": ["VASP then ran HSE06 on three of the defect's structures and on the perfect cell, with the atoms held. Those are the states that were stable in r²SCAN or might become so, and the hybrid hasn't tested any other charge. The valence-band top is the perfect cell's highest level, moved by r²SCAN's step from its k-point to the true top, and the gap of 5.3 eV is HSE06's by our DFT code.", "As the Fermi level rises through the gap, the defect's charge goes from +1 to −1. (+1/−1) lies 3.20 eV above the valence-band top and 2.06 eV below the conduction-band bottom. It takes more than one electron at once (negative U), and there the charge 0 lies 1.21 eV higher.", "Counting from the valence-band top, the study from r²SCAN+rVV10's energies, in the same gap, has (+1/−1) at 2.98 eV.", "At a charge of +1, it has 1 C at 1.34 Å, where O had 1 C at 1.27 Å. At a charge of −1, it has 2 H at 1.61 to 2.23 Å and 2 Cd at 2.30 Å, where O had 1 C at 1.27 Å and 1 Cd at 2.24 Å (of which 1 C is now 2.85 Å away), and lies 1.7 Å off the site, and one Cd atom has moved 0.8 Å towards the defect's site.", "At a charge of −1 at least one starting structure didn't settle, or rearranged the whole cell, and is left out.", "HSE06 often makes so wide a gap too narrow, by a few tenths of an eV or, in the widest, by over 2 eV, so levels may lie further from one edge or both than is given, and one just inside the true gap may be missed."], "on_the_method": {"known_error": "Twenty donors' levels were 0.13 eV from measured ones on average, but the eight deeper than 0.1 eV were 0.3 off and the worst 1.2."}}, "run_times": {"this_property": ["Our DFT code, r²SCAN single point (22 atoms, 36 k-points): 17 s on 4 vCPUs (AMD EPYC).", "Our DFT code, r²SCAN single point (22 atoms, 144 k-points): 12 s on 16 vCPUs (AMD EPYC).", "Our DFT code, r²SCAN single point with band energies, 2 runs (22 atoms, 36 k-points): 7 s (bands at 29 k-points) and 14 s (bands at 131 k-points) on 16 vCPUs (AMD EPYC).", "Our DFT code, HSE06 single point with band energies (22 atoms, 20 k-points, bands at 2 k-points): 46 s on 16 vCPUs (AMD EPYC).", "Our DFT code, r²SCAN single point with band energies (22 atoms, 96 k-points, bands at 4 k-points): 9 s on 16 vCPUs (AMD EPYC).", "Our DFT code, r²SCAN DFPT Γ-point phonons, permittivity and Born charges with their ground state (22 atoms, 36 k-points, further k-points of its own for the field's response): 41 s on 16 vCPUs (AMD EPYC).", "pydefect, finite-size charge corrections, 15 runs: 2 to 4 s each on 4 vCPUs, summing to 36 s.", "Its runs, timed or not, include those on the perfect crystal, and the semilocal search for the defect's structures."]}}